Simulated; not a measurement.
{"formula": "LaNbO4", "space_group": "P2/c", "property": "lattice thermal conductivity", "of": {"temperature_K": 600}, "method": {"name": "the phonons' Boltzmann equation with three-phonon, four-phonon and isotope scattering, and wave-like tunnelling between branches, on forces from r²SCAN", "program": "The DFT code, phono3py 4.13 and FourPhonon 1.3, with our own scripts for the force constants", "known_error": "In our test of r²SCAN near 300 K on 7 crystals with such strongly damped phonons, it was typically a factor of 1.4 from the measured value, and mostly too low."}, "notes": ["The crystal is taken as perfectly ordered, and any mixing of its elements on one kind of site, as in a solid solution, would usually lower the conductivity, and greatly if their masses differ widely.", "The conductivity is a mean over directions, for the perfect lattice as it is at 0 K, whether or not that survives to this temperature.", "The force constants were fitted to the forces in 118 randomly displaced supercells, with Born charges found by perturbation theory with r²SCAN.", "The strongest bonds set the cubic forces' share, which says little of a loosely held atom.", "The carriers' medians are weighted by the heat that each mode carries, and that of the free path needn't be the product of the other two. These medians follow whichever modes still carry the heat, so more scattering can raise them.", "Branches are counted from the lowest at each wavevector.", "The phonons' mesh has 729 wavevectors, and a listed mode's share of the heat is that of all its equivalent wavevectors together. The modes nearest Γ also stand for the longer waves that the mesh misses, so their shares, and those of the lowest frequencies, depend on the mesh.", "Tunnelling between branches is in the conductivity, and is left out of the shares of the heat and of the medians.", "An element's sites are numbered in the order in which the structure lists them.", "Wavevectors q are in the reciprocal axes of the conventional cell.", "The remaining notes are on the crystal's structure and ground state.", "In a wide-gap oxide of Ti, V, Nb, Ta, Mo or W, the gap in r²SCAN is typically 0 to 15% below the measured edge of absorption, by our tests."], "caution": "Some of these results are doubtful; see the notes after them.", "values": {"conductivity_W_per_m_K": 2.8, "conductivity_by_axis_W_per_m_K": {"a": 3.0, "b": 2.4, "c": 3.0}, "principal_conductivities_W_per_m_K": [2.4, 2.8, 3.2], "isotopically_pure_conductivity_W_per_m_K": 2.8, "conductivity_in_100_nm_grains_W_per_m_K": 2.4, "conductivity_by_axis_within_one_100_nm_grain_W_per_m_K": {"a": 2.5, "b": 2.0, "c": 2.6}, "frequency_below_which_heat_is_carried_in_100_nm_grains_cm-1": {"50%": 87, "90%": 549}, "percent_of_heat_by_the_lowest_three_branches_in_100_nm_grains": 61, "lattice_thermal_diffusivity_mm2_per_s": 0.99, "isochoric_heat_capacity_MJ_per_m3_K": 2.79, "heat_carriers": {"median_free_path_nm": 9.1, "median_speed_km_per_s": 3.0, "median_lifetime_ps": 2.7, "percent_of_heat_capacity_that_carries_half_the_heat": 1.2}, "frequency_below_which_heat_is_carried_cm-1": {"50%": 73, "90%": 435}, "percent_of_heat_by_frequency_cm-1": {"0 to 100": 65, "100 to 200": 16, "200 to 300": 3, "300 to 400": 4, "400 to 500": 2, "500 to 600": 3, "600 to 700": 3, "over 700": 3}, "percent_of_heat_by_branch": {"1": 18, "2": 26, "3": 24, "4": 3, "5": 2, "6": 2, "7 to 36": 25}, "modes_that_carry_the_most_heat": [{"branch": 3, "at": "q = (1/9, 0, 0)", "equivalent_wavevectors": 2, "frequency_cm-1": 48, "speed_km_per_s": 6.7, "lifetime_ps": 18, "percent_of_heat": 4.7}, {"branch": 3, "at": "q = (0, 1/9, 0)", "equivalent_wavevectors": 2, "frequency_cm-1": 35, "speed_km_per_s": 5.3, "lifetime_ps": 18, "percent_of_heat": 2.6}, {"branch": 2, "at": "q = (0, 1/9, 0)", "equivalent_wavevectors": 2, "frequency_cm-1": 22, "speed_km_per_s": 3.4, "lifetime_ps": 29, "percent_of_heat": 1.8}, {"branch": 3, "at": "q = (0, 0, 1/9)", "equivalent_wavevectors": 2, "frequency_cm-1": 43, "speed_km_per_s": 6.2, "lifetime_ps": 8.0, "percent_of_heat": 1.7}, {"branch": 3, "at": "q = (0, 1/9, 1/9)", "equivalent_wavevectors": 4, "frequency_cm-1": 56, "speed_km_per_s": 5.8, "lifetime_ps": 5.2, "percent_of_heat": 1.7}, {"branch": 1, "at": "q = (0, 1/9, 1/9)", "equivalent_wavevectors": 4, "frequency_cm-1": 28, "speed_km_per_s": 3.1, "lifetime_ps": 15, "percent_of_heat": 1.4}, {"branch": 3, "at": "q = (1/9, 1/9, 0)", "equivalent_wavevectors": 4, "frequency_cm-1": 57, "speed_km_per_s": 5.8, "lifetime_ps": 4.2, "percent_of_heat": 1.4}, {"branch": 2, "at": "q = (1/9, 1/9, 0)", "equivalent_wavevectors": 4, "frequency_cm-1": 33, "speed_km_per_s": 3.3, "lifetime_ps": 13, "percent_of_heat": 1.4}], "heat_capacity_weighted_anharmonic_linewidth_percent_of_frequency": 5.2, "cubic_forces_at_classical_thermal_displacements_percent_of_harmonic": 20, "four_phonon_percent_of_heat_carrying_phonons_scattering": 10, "tunnelling_percent_of_conductivity": 19}, "structure": {"cell": {"a": 5.299, "b": 5.711, "c": 5.496, "beta": 95.76}, "sites": [["La", "2e", 0, 0.2396, 0.25], ["Nb", "2f", 0.5, 0.69, 0.25], ["O", "4g", 0.2627, 0.0981, 0.6105], ["O", "4g", 0.275, 0.4393, 0.9834]], "relaxed_in": "r²SCAN", "starting_structure": "a calculated one from the Alexandria database"}, "ground_state": {"method": "r²SCAN", "program": "dft", "energy_above_hull_meV_per_atom": 7, "magnetic_order": "none"}, "notes_on_the_results": {"notes": ["The direction of the lowest principal value lies along b.", "The conductivity would be 9% higher without four-phonon scattering, and unchanged in the relaxation-time approximation.", "Our own correction for the longest sound waves, which phono3py's mesh samples poorly, gives 10% of the conductivity.", "The grains' walls are taken to scatter every phonon. The conductivity in grains includes 0.54 W/(m K) of tunnelling, which was calculated again with the walls' scattering added to the modes' widths. The values by axis within one grain include tunnelling.", "Tunnelling isn't calculated again for the mean values without four-phonon scattering and with one isotope of each element, but is held at 0.54 W/(m K).", "By the fitted force constants, the lowest optical mode at Γ is 109 cm⁻¹, with 69% of its kinetic energy on La and 24% on Nb; and the lowest mode of the waves that double the cell, at q = (1/2, 0, 0), is 65 cm⁻¹, moving the atoms mostly along c, with 61% of its kinetic energy on La, 28% on O (16% on O1 and 12% on O2) and 11% on Nb. A mode can be low because its atoms are heavy, so these shares needn't show which atom is held most loosely.", "At 600 K its phonons are strongly damped. Heat then also shifts their frequencies, which is left out, and can change the value by a third or more.", "A separate calculation of its harmonic spectrum, by frozen waves, found no imaginary mode at its own wavevectors.", "The remaining notes are on the crystal's structure and ground state.", "The crystal lies 7 meV per atom above another structure of this formula, a measured one (COD 1525401) in space group C2/c."]}, "run_times": {"this_property": ["Drawing of randomly displaced supercells: 2 s on 4 vCPUs (Intel Xeon).", "r²SCAN single point, 80 runs: from 13 s (36 atoms, 6 k-points) to 27 s (48 atoms, 2×2×2 k-mesh) on 4 vCPUs (AMD EPYC), summing to 26 min.", "r²SCAN single point, 42 runs: from 8 s (36 atoms, 18 k-points) to 19 s (60 atoms, 12 k-points) on 16 vCPUs (AMD EPYC), summing to 7.5 min.", "r²SCAN DFPT permittivity and Born charges with their ground state (12 atoms, 60 k-points, further k-points of its own for the field's response): 9 s on 16 vCPUs (AMD EPYC).", "phono3py and FourPhonon, phonon Boltzmann transport with three-phonon scattering and randomly sampled four-phonon processes, after a fit of force constants to given forces (12 atoms, 729 three-phonon q-points): 6.7 min on 16 vCPUs (AMD EPYC).", "Together these used 5.6 vCPU-hours."]}}